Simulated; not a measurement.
{"material": "anatase TiO₂ with 1 In for Ti and 1 V for Ti in 16 formula units, in the lowest arrangement found, stress-free", "wanted": "its permittivity, soft modes and gap, as a capacitor's dielectric", "series": ["anatase TiO₂ with 1 M for Ti and 1 V for Ti in 16 formula units, in the lowest arrangement found, stress-free: M changes", "anatase TiO₂ with n times 1 In for Ti and 1 V for Ti, in the lowest arrangement found, stress-free: the share changes", "anatase TiO₂ with 1 In for Ti in 16 formula units, made neutral, in the lowest arrangement found, stress-free: what makes it neutral changes", "anatase TiO₂ with 1 In for Ti and 1 M for Ti in 16 formula units, in the lowest arrangement found, stress-free: M changes"], "method": "Plane-wave PAW DFT in VASP 6.6.1 (a patched build, r10), at 0 K and without spin, in a neutral periodic cell, Ti₁₄InVO₃₂. It has a cutoff of 600 eV, mostly the GW potentials, a correction for Pulay stress, and 4 k-points, moved a quarter of a step off Γ. The learned potential PET-MAD relaxed all 5 distinct arrangements of the added and missing atoms. It then searched for distortions from 184 shaken starts, and PBEsol relaxed its lowest 6 minima and went on from the lowest. The arrangements had two searches, of which the second and longer favoured symmetric ones, and replaced the first only if PBEsol put it 3 meV per formula unit lower. Each functional relaxed the atoms and the lattice itself, and went on downhill wherever a vibration at Γ was unstable, alone or with a strain, whose stiffness was taken from the learned potential. So only distortions with this cell's period were tried. Force constants are by central differences: along all 141 directions in PBEsol, and along the soft and polar ones (22 in r²SCAN+rVV10 and 27 in the LDA) in the others, with PBEsol's between the rest. Optical permittivities and Born charges are by perturbation theory, which VASP doesn't have for meta-GGAs. So each permittivity that is labelled r²SCAN+rVV10 has that functional's structure and forces, but PBEsol's optical part and Born charges on that structure. For fields of 1 MV/cm, the atoms are relaxed at fixed strain under the field's forces on their zero-field Born charges, with the symmetry that the field leaves. Gaps are on a finer mesh through Γ. A hybrid's is for the r²SCAN+rVV10 structure, as PBEsol's gap there plus the hybrid's change from it on a coarse mesh. The dielectric-dependent hybrid is PBE0 with its share of exact exchange set to 1 over PBEsol's mean optical permittivity there.", "definitions": "Permittivities are relative and at fixed strain, for one domain with classical ions at 0 K, and have no part from moving walls, hopping defects or carriers. a, b and c are the conventional axes of the ideal anatase structure, as this cell deforms them. Where it shears them, values along a, b and c are along the three perpendicular directions that lie nearest to them. A mean is a third of the trace. A numerical range is for every force constant being 0.1 eV/Å² stiffer or softer, and a permittivity is given as over a value where a direction that carries a dipole is too flat to resolve. The permittivity between two fields is the change in electric displacement over the change in field, each applied to the relaxed cell. An axis's soft mode is the lowest transverse vibration that gives at least a tenth of the ions' permittivity along it, or else the one that gives most. Where several give about a tenth, a slight change in the forces can change which that is. A negative frequency is an imaginary one. A polar distortion is one that allows a polarisation which the ions on their ideal sites wouldn't, and may be only a dopant's off-centring. Shifts are from the nearest ideal sites, less the anions' mean shift. Their polarisation has no part from the electrons, and includes that of the atoms that move around a dopant or vacancy, which isn't ferroelectricity. Space groups hold within 0.012 Å, and coordinations are Hoppe's effective ones. A cell's framework is the bonds of the cations on Ti's sites, up to 1.3 times each one's mean length. The cell counts as its phase while it keeps most of the ideal framework's bonds, gains few others, and keeps roughly its shape, so it may be tilted, distorted, or rebuilt around a dopant.", "known_errors": ["Against measurements, where the first method is judged by marks that were set beforehand. In these checks alone, a cell with any polar distortion counts as having a 1/ε of 0, since none of the measured crystals is ferroelectric.", "1/ε of rutile, anatase, SnO₂ and GeO₂ at room temperature, in r²SCAN+rVV10, PBEsol and the LDA: 7 values are off by a mean 27%, 31% and 21%, or with signs −23%, −31% and −19% (mark 20%). That misses.", "1/ε of rutile, titanates and BaZrO₃ under 50 K, in r²SCAN+rVV10, PBEsol and the LDA: 6 values are off by a mean 32%, 49% and 31%, or with signs −27%, −49% and −2.7% (mark 20%). That misses.", "1/ε between undoped oxides or their axes, in r²SCAN+rVV10, PBEsol and the LDA: 20 changes are off by 23%, 24% and 26% of their mean size (mark 50%); the sign is right in 20, 20 and 20 of 20 (mark 80%). That passes. Scored again afterwards, with each polar cell's own permittivity: 20 changes are off by 24%, 26% and 26% of their mean size; the sign is right in 20, 19 and 20 of 20.", "1/ε with doping or alloying, in rutile, perovskites and MgO, where Al in rutile has only a sign, in r²SCAN+rVV10, PBEsol and the LDA: 7 changes are off by 132%, 122% and 136% of their mean size (mark 50%); the sign is right in 8, 5 and 7 of 10 (mark 80%). That misses. Scored again afterwards, with each polar cell's own permittivity: 7 changes are off by 62%, 72% and 63% of their mean size; the sign is right in 8, 6 and 7 of 10.", "SrTiO₃'s permittivity between ±1 MV/cm at room temperature, from a fit that is probably extrapolated, and which of two directions in rutile a field lowers more, in r²SCAN+rVV10, PBEsol and the LDA: 1 value is off by 39%, 54% and 17%, or with signs 39%, 54% and 17% (mark 30%); the sign is right in 1, 1 and 1 of 1 (mark 100%). That misses.", "Undoped oxides' soft modes at room temperature, in r²SCAN+rVV10, PBEsol and the LDA: 11 values are off by a mean 17%, 27% and 15%, or with signs −14%, −27% and −9% (mark 15%). That misses.", "Undoped oxides' lattice constants at room temperature, in r²SCAN+rVV10, PBEsol and the LDA: 12 values are off by a mean 0.2%, 0.3% and 1.2%, or with signs −0.2%, −0.3% and −1.2% (mark 0.5%). That passes.", "Undoped oxides' optical permittivity, which for the first method is PBEsol's on its structure, in r²SCAN+rVV10, PBEsol and the LDA: 7 values are off by a mean 15%, 16% and 15%, or with signs 15%, 16% and 15% (mark 10%). That misses.", "Undoped oxides' gaps, mostly optical ones, in HSE06, the dielectric-dependent hybrid, r²SCAN+rVV10, PBEsol and the LDA: 18 values are off by a mean 8%, 6%, 29%, 42% and 40%, or with signs −2.6%, 3.0%, −29%, −42% and −40% (mark 10%); 11 changes are off by 38%, 20%, 38%, 48% and 43% of their mean size (mark 50%); the sign is right in 10, 11, 10, 9 and 10 of 11 (mark 80%). That passes.", "A ferroelectric cell's permittivity is that of one frozen domain. So a dopant or strain that makes it more polar can lower it here, and yet raise it at room temperature, by bringing the Curie point nearer. No such permittivity has a check against measurements.", "A finer k-mesh moved a soft mode's force constant by up to 0.1 eV/Å² in rutile, anatase and SrTiO₃, which is about 3% of a permittivity of 100, and 30% of one of 1,000. Equivalent axes can differ by as much. Four cases were repeated whole on finer meshes, which moved their gaps by under 1%.", "In the first 63 repeats in Quantum ESPRESSO, with other potentials, PBEsol's 1/ε differed by a median 3%. Soft crystals differed more: KTaO₃'s permittivity was about 330 here and 2,500 there, and BaO's 109 and 75.", "A doped cell is one arrangement, and not an average over them. So the arrangement, and the cell's shape, can decide the sign of a change, and of a trend with the share.", "The learned potential slightly favours polar forms. Of the first 135 cells that were searched again from another seed, two ended lower, by 1 and 4 meV per formula unit. "], "doubts": ["Some of these results are doubtful; see the notes after them."], "static_permittivity_along_a_b_c": {"r²SCAN+rVV10": [92.8, 47.7, 28.8], "PBEsol": [170, 51.1, 30.5], "LDA": [69.8, 44.9, 29.2]}, "mean_static_permittivity": {"r²SCAN+rVV10": 56.4, "PBEsol": 83.8, "LDA": 48.0}, "principal_static_permittivities": {"r²SCAN+rVV10": [27.3, 48.7, 93.2], "PBEsol": [28.6, 52.1, 171], "LDA": [27.4, 45.6, 70.9]}, "optical_permittivity_along_a_b_c": {"PBEsol on the r²SCAN+rVV10 structure": [6.68, 6.52, 6.16], "PBEsol": [6.67, 6.51, 6.16], "LDA": [6.76, 6.61, 6.19]}, "along a (the most polarisable axis in PBEsol)": {"static_permittivity's_numerical_range": {"r²SCAN+rVV10": [84.7, 105], "PBEsol": [131, 288], "LDA": [67.0, 73.2]}, "permittivity_between_fields_of_±1_MV_per_cm": {"r²SCAN+rVV10": 67.5, "PBEsol": 74.2, "LDA": 98.1}, "polarisation_gained_in_each_field_uC_per_cm2": {"r²SCAN+rVV10": [5.83, 5.95], "PBEsol": [5.99, 6.96], "LDA": [5.29, 11.91]}, "energy_stored_in_each_field_J_per_cm3": {"r²SCAN+rVV10": [2.58, 2.67], "PBEsol": [2.56, 2.83], "LDA": [2.49, 3.1]}}, "soft_mode_along_a_b_c_per_cm": {"r²SCAN+rVV10": [48, 257, 317], "PBEsol": [34, 229, 306], "LDA": [86, 253, 332]}, "its_share_of_the_ions'_permittivity": {"r²SCAN+rVV10": [0.35, 0.28, 0.13], "PBEsol": [0.65, 0.1, 0.17], "LDA": [0.18, 0.27, 0.16]}, "the_cell's_lowest_and_highest_optical_vibration_per_cm": {"PBEsol": [34, 926]}, "gap_eV": {"r²SCAN+rVV10": 2.33, "PBEsol": 2.04, "LDA": 1.96, "HSE06": 3.48, "dielectric-dependent hybrid": 3.38}, "dielectric-dependent_hybrid's_share_of_exact_exchange": 0.155, "space_group": {"r²SCAN+rVV10": "P1, with a polar distortion", "PBEsol": "P1, with a polar distortion", "LDA": "P1, with a polar distortion"}, "a_b_c_A": {"r²SCAN+rVV10": [3.783, 3.789, 9.628], "PBEsol": [3.777, 3.784, 9.669], "LDA": [3.747, 3.755, 9.57]}, "angles_deg": {"r²SCAN+rVV10": [89.6, 89.9, 90.0], "PBEsol": [89.6, 89.9, 90.0], "LDA": [89.6, 89.9, 90.0]}, "volume_per_formula_unit_A3": {"r²SCAN+rVV10": 34.51, "PBEsol": 34.55, "LDA": 33.67}, "mean_polar_shift_of_Ti_along_a_b_c_A": {"r²SCAN+rVV10": [0.006, -0.005, -0.02], "PBEsol": [0.007, -0.006, -0.023], "LDA": [0.005, -0.006, -0.019]}, "polarisation_of_the_ions'_shifts_by_formal_charges_uC_per_cm2": {"r²SCAN+rVV10": 5.5, "PBEsol": 5.7, "LDA": 5.3}, "what_explains_them_in_r²SCAN+rVV10": {"by_element": {"Ti": {"mean_bond_A": 1.942, "shortest_bond_A": 1.782, "coordination": 5.8, "largest_shift_A": 0.25, "mean_PBEsol_born_charge_along_a_b_c_e": [6.4, 6.27, 5.6]}, "V": {"mean_bond_A": 1.81, "shortest_bond_A": 1.654, "coordination": 4.8, "largest_shift_A": 0.28, "mean_PBEsol_born_charge_along_a_b_c_e": [6.81, 6.02, 6.08]}, "In": {"mean_bond_A": 2.113, "shortest_bond_A": 2.046, "coordination": 5.9, "largest_shift_A": 0.05, "mean_PBEsol_born_charge_along_a_b_c_e": [3.84, 3.72, 3.95]}, "O": {"largest_shift_A": 0.38, "mean_PBEsol_born_charge_along_a_b_c_e": [-3.13, -3.05, -2.76]}}, "framework's_bonds": {"ideal": 96, "lost": 0, "new": 0}, "valence_edge": {"over_the_mean_potential_at_the_oxygen_cores_eV": 122.38, "elements'_shares": {"O": 0.96}}, "conduction_edge": {"over_the_mean_potential_at_the_oxygen_cores_eV": 124.71, "elements'_shares": {"V": 0.75, "O": 0.15, "Ti": 0.1}}}, "changes": {"from": "anatase TiO₂, stress-free", "1000 over the mean static permittivity": {"r²SCAN+rVV10": -3.3, "PBEsol": -7.4, "LDA": -1.5, "methods_agree_on_the_sign": "yes"}, "the permittivity between fields of ±1 MV/cm along the most polarisable axis": {"r²SCAN+rVV10": 10.2, "PBEsol": 11.6, "LDA": 45.0, "methods_agree_on_the_sign": "yes"}, "the gap, in eV": {"r²SCAN+rVV10": -0.22, "PBEsol": -0.1, "LDA": -0.15, "HSE06": -0.21, "dielectric-dependent hybrid": -0.12, "methods_agree_on_the_sign": "yes"}}, "r²SCAN+rVV10_structure": {"cell_A": [[7.567, -0.002, 0.01], [-0.002, 7.579, 0.027], [0.012, 0.033, 9.627]], "fractional_positions": {"Ti": "0.9980 0.0009 0.0002; 0.2470 0.2569 0.4984; 0.0146 0.2484 0.2460; 0.2459 0.0016 0.7461; 0.9983 0.5014 0.9961; 0.2470 0.7567 0.4993; 0.0002 0.7472 0.2486; 0.2487 0.5020 0.7439; 0.4975 0.9968 0.9913; 0.7521 0.2579 0.5019; 0.7529 0.0005 0.7469; 0.7520 0.7574 0.4990; 0.4999 0.7221 0.2625; 0.7495 0.5032 0.7449", "V": "0.5152 0.2191 0.2601", "In": "0.4977 0.4981 0.0042", "O": "0.0003 0.9998 0.2053; 0.2490 0.2502 0.7023; 0.9989 0.2506 0.4518; 0.2473 0.0026 0.9536; 0.2519 0.0041 0.5398; 0.0021 0.2498 0.0426; 0.2538 0.2472 0.2910; 0.9991 0.0022 0.7897; 0.9997 0.4993 0.2056; 0.2464 0.7541 0.7039; 0.9995 0.7579 0.4572; 0.2375 0.5019 0.9467; 0.2432 0.5024 0.5372; 0.9972 0.7521 0.0429; 0.2479 0.7495 0.2942; 0.9988 0.5005 0.7837; 0.5014 0.0019 0.2479; 0.7500 0.2504 0.7021; 0.5010 0.2565 0.4554; 0.7501 0.0053 0.9539; 0.7472 0.0038 0.5405; 0.4982 0.2284 0.0666; 0.7460 0.2456 0.2884; 0.4992 0.9990 0.7935; 0.5006 0.4911 0.2287; 0.7520 0.7542 0.7050; 0.4994 0.7462 0.4637; 0.7592 0.4981 0.9474; 0.7557 0.5031 0.5377; 0.4999 0.7711 0.0617; 0.7519 0.7499 0.2948; 0.4990 0.5009 0.7760"}}, "notes_on_the_results": {"doubts": ["In PBEsol a vibration that carries a dipole is so soft that the static permittivity along a (the most polarisable axis in PBEsol) is uncertain by more than 20%.", "In the LDA a field of 1 MV/cm seems to switch the cell to another polarisation or form, which may even lie slightly lower, so the permittivity between the fields includes that jump, and may not be reversible.", "In r²SCAN+rVV10, PBEsol and the LDA the cell is polar, so its permittivity may be a frozen ferroelectric's, and far from that at room temperature."]}, "run_times": ["a search with the learned potential PET-MAD (48 atoms): 143 s on 16 vCPUs (Intel Xeon).", "a search with the learned potential PET-MAD (48 atoms): 407 s on 32 vCPUs (AMD EPYC).", "PBEsol relaxation in VASP, 7 runs (48 atoms): 350 to 681 s each on 32 vCPUs (AMD EPYC, Intel Xeon).", "PBEsol forces on displaced atoms in VASP, 11 runs (48 atoms): 2,295 to 4,068 s each on 32 vCPUs (AMD EPYC, Intel Xeon).", "r²SCAN+rVV10 relaxation in VASP, 2 runs (48 atoms): 946 to 1,571 s each on 32 vCPUs (AMD EPYC).", "PBEsol permittivity and Born charges by perturbation theory in VASP, 2 runs (48 atoms): 2,210 to 2,232 s each on 32 vCPUs (AMD EPYC).", "r²SCAN+rVV10 forces on displaced atoms in VASP, 6 runs (48 atoms): 1,789 to 2,507 s each on 32 vCPUs (AMD EPYC, Intel Xeon).", "r²SCAN+rVV10 relaxation under constant forces in VASP, 4 runs (48 atoms): 925 to 1,927 s each on 32 vCPUs (AMD EPYC, Intel Xeon).", "r²SCAN+rVV10 levels on a fine mesh in VASP (48 atoms): 1,821 s on 32 vCPUs (AMD EPYC).", "PBEsol relaxation under constant forces in VASP, 2 runs (48 atoms): 485 to 716 s each on 32 vCPUs (AMD EPYC, Intel Xeon).", "PBEsol levels on a fine mesh in VASP, 2 runs (48 atoms): 728 to 929 s each on 32 vCPUs (AMD EPYC, Intel Xeon).", "LDA relaxation in VASP (48 atoms): 522 s on 32 vCPUs (AMD EPYC).", "LDA forces on displaced atoms in VASP, 5 runs (48 atoms): 327 to 1,812 s each on 32 vCPUs (AMD EPYC, Intel Xeon).", "LDA permittivity and Born charges by perturbation theory in VASP (48 atoms): 2,539 s on 32 vCPUs (AMD EPYC).", "LDA relaxation under constant forces in VASP, 3 runs (48 atoms): 328 to 1,233 s each on 32 vCPUs (AMD EPYC).", "LDA levels on a fine mesh in VASP (48 atoms): 886 s on 32 vCPUs (AMD EPYC).", "HSE06 single point in VASP (48 atoms): 1,562 s on 32 vCPUs (AMD EPYC).", "dielectric-dependent hybrid single point in VASP (48 atoms): 1,270 s on 32 vCPUs (AMD EPYC)."]}